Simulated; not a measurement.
{"formula": "RbGa3I4", "space_group": "Cmmm", "property": "Bader charges", "method": {"name": "r²SCAN+rVV10, with Bader's analysis of the density", "program": "our DFT code", "known_error": "In our tests on over 100 crystals, our DFT code's and VASP's mean charges of an element differed by 0.01 e in the median, and by about 0.3 e at most, in perchlorates, where our DFT code's match a calculation with all the electrons."}, "notes": ["A Bader charge is not an oxidation state: in a salt it's usually smaller, and in an alloy it also counts how the atoms share the space.", "Our own script averages the atoms' charges, and gives any maximum of the density on a bond between two like atoms of a non-metal or metalloid to those atoms.", "The values leave out spin–orbit coupling.", "The remaining notes are on the crystal's structure and ground state.", "The gap of a halide in r²SCAN+rVV10 is typically 25 to 35% too narrow, by our tests."], "structure": {"cell": {"a": 9.576, "b": 13.458, "c": 4.731}, "sites": [["Rb", "2a", 0, 0, 0], ["Ga", "2b", 0.5, 0, 0], ["Ga", "4f", 0.25, 0.25, 0.5], ["I", "4h", 0.2697, 0, 0.5], ["I", "4i", 0, 0.2595, 0]], "relaxed_in": "r²SCAN+rVV10", "starting_structure": "a calculated one from the Alexandria database"}, "values": {"mean_charges_e": {"Rb": 0.8, "Ga": 0.57, "I": -0.62}, "mean_basin_volumes_Å3": {"Rb": 28.0, "Ga": 25.9, "I": 49.8}}, "ground_state": {"method": "r²SCAN+rVV10", "program": "our DFT code", "energy_above_hull_meV_per_atom": 158, "magnetic_order": "none"}, "run_times": {"this_property": ["Our DFT code, r²SCAN+rVV10 single point with Bader charges (8 atoms, 120 k-points): 22 s on 4 vCPUs (Intel Xeon)."]}}